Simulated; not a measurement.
{"formula": "K2CoCl4F2", "space_group": "C2/m", "property": "magnetic ground state among collinear orders", "method": {"name": "r²SCAN+U (U = 2.3 eV on Co)", "program": "dft", "known_error": "On oxides and halides with a U in our tests, it told rightly whether a magnet has a net moment or is an antiferromagnet in 158 of 184, missed measured ordered moments by 0.3 μB on average, and gave an order to 10 of 11 that really have none. Its competing phases and elements may have used any of our builds. Put on one zero, their energies agreed within 0.13 meV per atom in nine of ten, but about one magnetic run in fifty ended in another state."}, "notes": ["The moments are spins alone, and a site's is that within a sphere whose radius is about 0.4 of its atom's shortest bond.", "In our tests on five chlorides and bromides, the gap in r²SCAN with a U was up to 1.5 eV too narrow. We have tested no fluoride, whose gap may be several eV too narrow."], "caution": "Some of these results are doubtful; see the notes after them.", "values": {"magnetic_order": "antiferromagnetic", "kind_of_order_is_decided_in_this_method": true, "net_moment_μB_per_formula_unit": 0.0, "site_moments_μB": {"Co": [1.16, -1.16], "Cl": [0.05, -0.05]}, "list_of_orders": [{"order": "the ground state's order (spins opposed in half of the Co–Co pairs at 6.49 Å, half at 6.55 Å and all at 6.71 Å)", "energy_meV_per_magnetic_atom": -1.3}, {"order": "spins opposed in half of the Co–Co pairs at 6.49 Å, half at 6.55 Å and none at 6.71 Å", "energy_meV_per_magnetic_atom": -1.2}, {"order": "spins opposed in all of the Co–Co pairs at 6.49 Å, none at 6.55 Å and all at 6.71 Å", "energy_meV_per_magnetic_atom": -0.6}, {"order": "spins opposed in none of the Co–Co pairs at 6.49 Å, all at 6.55 Å and all at 6.71 Å", "energy_meV_per_magnetic_atom": -0.6}, {"order": "parallel spins", "energy_meV_per_magnetic_atom": 0}]}, "structure": {"cell": {"a": 11.107, "b": 6.725, "c": 6.709, "beta": 126.46}, "sites": [["K", "4i", 0.249, 0, 0.7935], ["Co", "2a", 0, 0, 0], ["Cl", "8j", 0.0289, 0.238, 0.2619], ["F", "4i", 0.1965, 0, 0.1431]], "relaxed_in": "r²SCAN+U (U = 2.3 eV on Co)", "starting_structure": "a calculated one from the Alexandria database"}, "ground_state": {"method": "r²SCAN+U", "program": "dft", "energy_above_hull_meV_per_atom": 123}, "notes_on_the_results": {"notes": ["By their coarse meshes of k-points, the list's energies can be several meV off.", "Spins are opposed in half of the Co–Co pairs at 6.49 Å and in half at 6.55 Å. The spins form alternating (1 1 −1) layers, 4.7 Å apart. With its spins parallel, the net moment is 1.00 μB per formula unit, which counts the spin outside the spheres too.", "This is the lowest state found from 11 collinear starts. The list's distances and energies, per Co, are from rougher runs with fewer k-points, on the structure relaxed from parallel spins. With the full k-points, and relaxed only where that promised a gain, this state lies 1.3 meV per Co below parallel spins. Relaxing this order promised next to no gain, so its structure is the one to which the parallel start relaxed. The list leaves out further states, from −0.1 up.", "The electrons with a U may settle in several states, and this is the lowest that a search found in this cell. A run that starts from free atoms' orbitals, with high parallel spins, ends instead in a metal with moments of 2.5 μB. That lies 50 meV per atom above the lowest state that a search of the orbitals finds, with both on a starting guess that a learned potential had relaxed and DFT hadn't."]}}